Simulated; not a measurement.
{"formula": "CaNi2Ga2", "space_group": "P4/nmm", "property": "relaxed structure and formation energy", "method": {"name": "r²SCAN", "program": "dft", "known_error": "On alloys and other crystals with few anions or none in our tests, it missed measured formation enthalpies by 0.05 eV per atom and volumes by 1.5% on average. Its competing phases and elements may have used any of our builds. Put on one zero, their energies agreed within 0.13 meV per atom in nine of ten, but about one magnetic run in fifty ended in another state."}, "notes": ["A learned potential took the relaxation's first steps, and DFT finished it. No distortion of lower symmetry was looked for, except any that an order of spins or orbitals brings, so the crystal may be unstable against one.", "The hull is built from a list of measured and predicted phases of these elements, in the same method. Most of those were relaxed by a learned potential and then loosely by DFT, which in a few left the potential's cell as it was.", "In our tests the cohesive energies of 22 transition metals missed by 0.4 eV per atom on average, and a compound carries its elements' errors in proportion.", "The states at the Fermi level are averaged over about 0.1 eV.", "A label such as Ni1 counts that element's sites, in the structure's order.", "The formation energy is relative to fcc Ca, ferromagnetic fcc Ni and α-Ga.", "Our list of phases has no other structure of this formula, so none was compared."], "structure": {"origin_choice": 2, "cell": {"a": 4.153, "c": 9.519}, "sites": [["Ca", "2c", 0.25, 0.25, 0.2439], ["Ni", "2a", 0.75, 0.25, 0], ["Ni", "2c", 0.25, 0.25, 0.6289], ["Ga", "2b", 0.75, 0.25, 0.5], ["Ga", "2c", 0.25, 0.25, 0.8781]], "relaxed_in": "r²SCAN", "before_relaxation": {"source": "a calculated one from the Alexandria database", "space_group": "P4/nmm", "origin_choice": 2, "cell": {"a": 4.154, "c": 9.818}, "sites": [["Ca", "2c", 0.25, 0.25, 0.2441], ["Ni", "2a", 0.75, 0.25, 0], ["Ni", "2c", 0.25, 0.25, 0.6324], ["Ga", "2b", 0.75, 0.25, 0.5], ["Ga", "2c", 0.25, 0.25, 0.8768]]}}, "values": {"formation_energy_eV_per_atom": -0.445, "energy_above_hull_meV_per_atom": 50, "cohesive_energy_eV_per_atom": 3.86, "band_gap_eV": 0.0, "states_at_fermi_level_per_eV_per_atom": 0.6, "unenhanced_sommerfeld_coefficient_mJ_per_K2_per_mol_of_atoms": 1.41, "density_g_per_cm3": 6.01, "volume_Å3_per_atom": 16.42, "magnetic_order": "none", "dimensions_of_bonding": 3, "is_polar": false, "nearest_neighbours_Å": {"Ni–Ga": 2.37, "Ca–Ni": 3.12}, "neighbours": {"Ca": "8 Ni (4 at 3.12 and 4 at 3.18 Å) and 8 Ga (4 at 3.16 and 4 at 3.20 Å)", "Ni1": "4 Ga at 2.38 Å, 4 Ni at 2.94 Å and 4 Ca at 3.12 Å", "Ni2": "5 Ga (1 at 2.37 and 4 at 2.41 Å) and 4 Ca at 3.18 Å", "Ga1": "4 Ni at 2.41 Å, 4 Ga at 2.94 Å and 4 Ca at 3.20 Å [distorted cuboctahedron]", "Ga2": "5 Ni (1 at 2.37 and 4 at 2.38 Å) and 4 Ca at 3.16 Å"}, "lowest_mixture_of_other_formulas": [{"formula": "CaNi2Ga3", "space_group": "Cmcm", "share_of_atoms": 0.343, "formation_energy_eV_per_atom": -0.514, "structure_is_from": "the Materials Project"}, {"formula": "CaNi3Ga2", "space_group": "P6/mmm", "share_of_atoms": 0.343, "formation_energy_eV_per_atom": -0.461, "structure_is_from": "OQMD"}, {"formula": "Ca3Ni4Ga4", "space_group": "I-43m", "share_of_atoms": 0.314, "formation_energy_eV_per_atom": -0.508, "structure_is_from": "the Materials Project"}], "energy_above_that_mixture_meV_per_atom": 50}, "notes_on_the_results": {"notes": ["The relaxed crystal is itself among the listed phases, one from Alexandria.", "No lower state came from starting with parallel or opposed spins. The first, coarse run had moments, which died in the relaxation."]}, "run_times": {"relaxation_and_ground_state": ["The learned potential PET-OMat, first guess at the structure, which DFT may not use (10 atoms): 7 s on 4 vCPUs (AMD EPYC).", "r²SCAN single point, 10 runs: from 7 s (10 atoms, 196 k-points, light settings) to 52 s (20 atoms, 98 k-points, spin-polarised, light settings) on 4 vCPUs (AMD EPYC), summing to 3.1 min.", "r²SCAN single point, 2 runs (20 atoms, spin-polarised, light settings): 15 s (100 k-points) and 29 s (108 k-points) on 16 vCPUs (AMD EPYC).", "r²SCAN relaxation, 2 runs (10 atoms, 256 k-points, spin-polarised, 7 steps): 20 to 25 s each on 16 vCPUs (AMD EPYC).", "r²SCAN single point with band energies (10 atoms, 256 k-points, bands at 144 k-points): 15 s on 16 vCPUs (AMD EPYC).", "Together these used 41 vCPU-minutes."]}}